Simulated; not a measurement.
{"formula": "LiBaLaTe3", "space_group": "Cmcm", "property": "spin–orbit splittings at the band edges", "method": {"name": "r²SCAN with spin–orbit coupling", "program": "dft", "known_error": "In our tests on 11 semiconductors with no atom heavier than tellurium, r²SCAN's split-off energies were typically 5% under the measured ones (in Carrier and Wei, arXiv:cond-mat/0403409), while its gaps are usually too narrow, and its spin splittings have had only one test against measurement (Sakano et al., arXiv:1205.3005)."}, "notes": ["The bands, and so the gap, were made self-consistent with spin–orbit coupling, with no atom moved.", "The crystal has an inversion, which with time reversal keeps every level twofold, so no band's spins are split.", "Coordinates of k are in the reciprocal axes of the conventional cell.", "The remaining notes are on the crystal's structure and ground state.", "The gap in r²SCAN+rVV10 is typically 20 to 30% too narrow, by our tests.", "With spin–orbit coupling a gap in r²SCAN+rVV10 is usually too narrow, so it needn't be nearer the real one than the gap without."], "caution": "Some of these results are doubtful; see the notes after them.", "values": {"r²SCAN_gap_without_the_coupling_eV": 1.52, "r²SCAN_gap_with_the_coupling_eV": 1.29, "valence_top_at": "Γ", "conduction_bottom_at": "zone-boundary point k = (0, 1, 0)", "valence_spin_splitting_meV": 0, "valence_spin_splitting_coefficient_α_eV_Å": 0, "conduction_spin_splitting_meV": 0, "conduction_spin_splitting_coefficient_α_eV_Å": 0}, "structure": {"cell": {"a": 4.649, "b": 14.921, "c": 11.92}, "sites": [["Li", "4c", 0, 0.4727, 0.25], ["Ba", "4c", 0, 0.7502, 0.25], ["La", "4a", 0, 0, 0], ["Te", "4c", 0, 0.0765, 0.25], ["Te", "8f", 0, 0.3597, 0.0663]], "relaxed_in": "r²SCAN+rVV10", "starting_structure": "a calculated one from the Alexandria database"}, "ground_state": {"method": "r²SCAN+rVV10", "program": "dft", "energy_above_hull_meV_per_atom": 0, "magnetic_order": "none"}, "notes_on_the_results": {"notes": ["Without the coupling, the valence edge at Γ has three levels within 104 meV. With it, the second pair of levels there lies 48 meV lower than the first, and the third 268 meV lower. The closest fit to one threefold level has a split-off energy of 227 meV. That doesn't count as a value, since without the coupling another level lies only 185 meV beyond them, and may be among those pairs.", "Without the coupling, the conduction edge isn't a threefold level that lies clear of the other bands, so it gets no split-off energy."]}, "run_times": {"this_property": ["r²SCAN single point, 2 runs (12 atoms): 8 s (24 k-points) and 31 s (96 k-points) on 4 vCPUs (Intel Xeon).", "r²SCAN single point with band energies (12 atoms, 24 k-points, bands at 49 k-points): 12 s on 16 vCPUs (Intel Xeon).", "r²SCAN single point with band energies (12 atoms, 24 k-points, bands at 8 k-points): 10 s on 4 vCPUs (Intel Xeon).", "r²SCAN+SOC single point with band energies (12 atoms, 24 k-points, with a search for the band edges over many further k-points): 18 s on 16 vCPUs (Intel Xeon).", "Together these used 11 vCPU-minutes."]}}